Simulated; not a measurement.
{"formula": "VS", "space_group": "P6_3/mmc", "property": "Raman spectrum", "method": {"name": "harmonic modes at Γ, from force constants by displacements in r²SCAN", "program": "The DFT code, with our own scripts for the modes and their symmetries", "known_error": "In our tests on 11 magnets with a gap, ten of them with a U, half of 62 measured Raman lines were met within 1.2%, and nine in ten within 3.8%."}, "notes": ["The magnetic order has less symmetry than the atoms, and the modes are averaged over its domains, so any splitting that it causes is left out.", "Scattering by magnons is left out.", "The remaining notes are on the crystal's structure and ground state.", "A non-collinear magnetic order, of which none was calculated, may be lower.", "r²SCAN can choose the wrong magnetic order, or give one to a crystal that really has none."], "caution": "The crystal's structure or ground state is in some doubt; see the notes after the results.", "structure": {"cell": {"a": 3.518, "c": 5.848}, "sites": [["V", "2a", 0, 0, 0], ["S", "2c", "1/3", "2/3", 0.25]], "relaxed_in": "r²SCAN", "starting_structure": "a calculated one from the Materials Project"}, "values": {"lines_allowed_by_symmetry": 1, "strongest_line_cm-1": 289, "strongest_line_percent_of_area": null, "strongest_line_efficiency_1e-9_per_cm_per_sr": null, "total_efficiency_1e-9_per_cm_per_sr": null, "lines": [{"frequency_cm-1": 289, "symmetry": "E2g", "kinetic_energy_and_motion": "S 100%"}], "optical_modes_by_where_symmetry_allows_them": {"Raman": "E2g", "infrared": "A2u + E1u", "neither Raman nor infrared": "B1g + B2u + E2u"}}, "ground_state": {"method": "r²SCAN", "program": "dft", "energy_above_hull_meV_per_atom": 0, "magnetic_order": "antiferromagnetic"}, "notes_on_the_results": {"notes": ["The lines' areas aren't calculated. The DFT code gives a magnet's only in a GGA, and in PBEsol without a U this one has no gap, or almost none.", "A separate calculation of its harmonic spectrum, by frozen waves, found no imaginary mode at its own wavevectors.", "The remaining notes are on the crystal's structure and ground state.", "In its magnetic order, a distortion strains the crystal by up to 1.0% and shifts atoms by up to 0.09 Å, which is averaged out in the structure that is given.", "Without a U, the gap in r²SCAN of a compound with moments on an open d shell can be several times too narrow."]}, "run_times": {"this_property": ["r²SCAN finite-difference Γ-point phonons with their ground state (16 atoms, 96 k-points, spin-polarised): 3.4 min on 16 vCPUs (AMD EPYC).", "PBEsol single point (16 atoms, 36 k-points, spin-polarised): 11 s on 4 vCPUs (AMD EPYC).", "Together these used 55 vCPU-minutes."]}}